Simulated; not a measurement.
{"formula": "Ti2SbS", "space_group": "R3m", "property": "relaxed structure and formation energy", "method": {"name": "r²SCAN", "program": "dft", "known_error": "On compounds other than oxides and halides in our tests, it missed measured formation enthalpies by 0.06 eV per atom and volumes by 1.6% on average. Its competing phases and elements may have used any of our builds. Put on one zero, their energies agreed within 0.13 meV per atom in nine of ten, but about one magnetic run in fifty ended in another state."}, "notes": ["A learned potential took the relaxation's first steps, and DFT finished it. No distortion of lower symmetry was looked for, except any that an order of spins or orbitals brings, so the crystal may be unstable against one.", "The values with spin–orbit coupling rest on a further run, with no atom moved. All the others leave it out.", "The hull is built from a list of measured and predicted phases of these elements, in the same method. Most of those were relaxed by a learned potential and then loosely by DFT, which in a few left the potential's cell as it was.", "In our tests the cohesive energies of 22 transition metals missed by 0.4 eV per atom on average, and a compound carries its elements' errors in proportion.", "The states at the Fermi level are averaged over about 0.1 eV.", "A label such as Ti1 counts that element's sites, in the structure's order.", "Our list of phases has no other structure of this formula, so none was compared."], "structure": {"cell": {"a": 3.568, "c": 19.339}, "sites": [["Ti", "3a", 0, 0, 0], ["Ti", "3a", 0, 0, 0.2025], ["Sb", "3a", 0, 0, 0.4333], ["S", "3a", 0, 0, 0.6021]], "relaxed_in": "r²SCAN", "before_relaxation": {"source": "a calculated one from the Alexandria database", "space_group": "R3m", "cell": {"a": 3.568, "c": 19.486}, "sites": [["Ti", "3a", 0, 0, 0], ["Ti", "3a", 0, 0, 0.2034], ["Sb", "3a", 0, 0, 0.4339], ["S", "3a", 0, 0, 0.6024]]}}, "values": {"formation_energy_eV_per_atom": -0.997, "energy_above_hull_meV_per_atom": 112, "cohesive_energy_eV_per_atom": 4.71, "band_gap_eV": 0.0, "states_at_fermi_level_per_eV_per_atom": 0.65, "unenhanced_sommerfeld_coefficient_mJ_per_K2_per_mol_of_atoms": 1.53, "density_g_per_cm3": 5.83, "volume_Å3_per_atom": 17.76, "magnetic_order": "none", "formation_energy_with_spin_orbit_eV_per_atom": -0.997, "band_gap_with_spin_orbit_eV": 0.0, "states_at_fermi_level_with_spin_orbit_per_eV_per_atom": 0.65, "dimensions_of_bonding": 3, "is_polar": true, "nearest_neighbours_Å": {"Ti–S": 2.41, "Ti–Sb": 2.82}, "neighbours": {"Ti1": "3 S at 2.41 Å, 3 Sb at 2.82 Å and 3 Ti at 3.26 Å", "Ti2": "3 S at 2.43 Å, 3 Sb at 2.86 Å and 3 Ti at 3.26 Å", "Sb": "6 Ti (3 at 2.82 and 3 at 2.86 Å)", "S": "6 Ti (3 at 2.41 and 3 at 2.43 Å) [STi₆ octahedron, angles 85 to 96°]"}, "shortest_distances_of_other_pairs_Å": {"Sb–Sb": 3.57}, "lowest_mixture_of_other_formulas": [{"formula": "TiS", "space_group": "P-6m2", "share_of_atoms": 0.5, "formation_energy_eV_per_atom": -1.651, "structure_is_from": "the Materials Project"}, {"formula": "TiSb", "space_group": "P6_3/mmc", "share_of_atoms": 0.5, "formation_energy_eV_per_atom": -0.567, "structure_is_from": "the Materials Project"}], "energy_above_that_mixture_meV_per_atom": 112}, "notes_on_the_results": {"notes": ["Through its 3 S, each Ti shares edges with 3 Ti, and corners with 9 Ti (Ti–S–Ti 95 to 179°). That count leaves out Sb.", "The formation energy is relative to ω-Ti (lower in r²SCAN than its usual form), rhombohedral Sb and orthorhombic S₈.", "No lower state came from starting with parallel or opposed spins."]}, "run_times": {"relaxation_and_ground_state": ["The learned potential PET-MAD, first guess at the structure, which DFT may not use (4 atoms): 13 s on 4 vCPUs (AMD EPYC).", "r²SCAN single point, 11 runs: from 4 s (4 atoms, 500 k-points, light settings) to 22 s (8 atoms, 250 k-points, spin-polarised, light settings) on 4 vCPUs (AMD EPYC), summing to 1.9 min.", "r²SCAN relaxation (4 atoms, 578 k-points, 6 steps): 14 s on 4 vCPUs (AMD EPYC).", "r²SCAN relaxation (4 atoms, 3,200 k-points, 4 steps): 11 s on 16 vCPUs (AMD EPYC).", "r²SCAN single point with band energies (4 atoms, 722 k-points, bands at 300 k-points): 16 s on 4 vCPUs (AMD EPYC).", "r²SCAN single point with density of states (4 atoms, 2,048 k-points): 19 s on 4 vCPUs (AMD EPYC).", "r²SCAN+SOC single point with density of states (4 atoms, 2,048 k-points): 18 s on 16 vCPUs (AMD EPYC).", "Together these used 20 vCPU-minutes."]}}